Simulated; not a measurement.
{"formula": "BaFe12O19", "space_group": "P6_3/mmc", "property": "relaxed structure and ground state", "method": {"name": "r²SCAN0", "program": "dft", "in_general": "The crystal is relaxed with density functional theory in a plane-wave PAW code, using r²SCAN0, a hybrid of r²SCAN with a quarter of exact exchange, with spin. DFT starts from a learned potential's guess (PET-MAD or PET-OMat) where that lies near the starting structure, and from the starting structure too where the guess goes far. A few collinear magnetic orders are tried wherever a moment survives, and the relaxation keeps the starting symmetry unless such an order lowers it. All this is at 0 K, for perfectly ordered crystals, without zero-point energy, spin–orbit coupling, a Hubbard U or long-range dispersion forces. Here r²SCAN relaxes each crystal first and searches its magnetic orders. r²SCAN0 then relaxes it again on a coarser k-mesh, and its energy is corrected to the usual mesh by the change that r²SCAN shows between the two. In HSE06, where we tested it, that leaves an error of about 2 meV per atom in an insulator, and up to 20 in a metal. Where both functionals give a crystal no moments and a gap of over 0.15 eV, and r²SCAN shows that the coarser mesh displaces its structure, that is corrected in the same way."}, "structure": {"cell": {"a": 5.872, "c": 23.026}, "sites": [["Ba", "2c", "1/3", "2/3", 0.25], ["Fe", "2a", 0, 0, 0], ["Fe", "2b", 0, 0, 0.25], ["Fe", "4f", "1/3", "2/3", 0.5276], ["Fe", "4f", "1/3", "2/3", 0.6905], ["Fe", "12k", 0.1686, 0.3372, 0.1084], ["O", "4e", 0, 0, 0.151], ["O", "4f", "1/3", "2/3", 0.0546], ["O", "6h", 0.8181, 0.6362, 0.25], ["O", "12k", 0.1564, 0.3128, 0.552], ["O", "12k", 0.4978, -0.0044, 0.149]], "relaxed_in": "r²SCAN0", "starting_structure": "a measured one from the Crystallography Open Database", "before_relaxation": {"space_group": "P6_3/mmc", "cell": {"a": 5.865, "c": 23.099}, "sites": [["Ba", "2c", "1/3", "2/3", 0.25], ["Fe", "2a", 0, 0, 0], ["Fe", "2b", 0, 0, 0.25], ["Fe", "4f", "1/3", "2/3", 0.528], ["Fe", "4f", "1/3", "2/3", 0.6897], ["Fe", "12k", 0.1666, 0.3332, 0.1083], ["O", "4e", 0, 0, 0.1519], ["O", "4f", "1/3", "2/3", 0.0555], ["O", "6h", 0.812, 0.624, 0.25], ["O", "12k", 0.159, 0.318, 0.5523], ["O", "12k", 0.5, 0, 0.1493]]}}, "values": {"volume_Å3_per_atom": 10.74, "density_g_per_cm3": 5.37, "formation_energy_eV_per_atom": -2.146, "band_gap_eV": 4.13, "least_direct_gap_eV": 4.53, "magnetic_order": "ferrimagnetic", "net_spin_moment_μB_per_formula_unit": 20.0, "largest_atomic_spin_moment_μB": 4.07}, "measured": ["Measured at an unlisted temperature: a = 5.865 Å and c = 23.099 Å (Collomb et al., Journal of Magnetism and Magnetic Materials, 1986; COD 1008328). The relaxed volume is 0.1% smaller. In the measured cell, the relaxed fractional coordinates put every atom within 0.07 Å of its measured place."], "notes_on_the_results": {"notes": ["Relaxed BaFe₁₂O₁₉: space group P6_3/mmc, 64 atoms in the primitive cell, 10.74 Å³ per atom, 5.37 g/cm³", "Neighbours: Ba has 12 O (6 at 2.86 and 6 at 2.94 Å) [BaO₁₂ anticuboctahedron]. Fe1 and Fe4 have 6 O at 1.96 to 2.06 Å [FeO₆ octahedron, angles 81 to 98°]. Fe2 has 5 O (3 at 1.85 and 2 at 2.28 Å) [distorted FeO₅ trigonal bipyramid]. Fe3 has 4 O at 1.89 Å [FeO₄ tetrahedron]. Fe5 has 6 O at 1.92 to 2.10 Å [FeO₆ octahedron, angles 82 to 98°]. O1 has 4 Fe (3 at 1.98 and 1 at 2.28 Å). O2 and O4 have 4 Fe at 1.89 to 2.10 Å. O3 has 3 Fe (1 at 1.85 and 2 at 2.06 Å) and 2 Ba at 2.94 Å. O5 has 3 Fe (2 at 1.92 and 1 at 1.96 Å) and 1 Ba at 2.86 Å. The shortest Fe–Fe distance is 2.74 Å and Ba–Fe 3.39 Å.", "Formation energy: −2.146 eV per atom, from bcc Ba (space group Im-3m), ferromagnetic bcc Fe (space group Im-3m) and O₂ molecules.", "Magnetism: undecided, since a doubled cell would be over our limit of 80 atoms, and so no order that alternates from cell to cell was tried. The results here are for the lowest order that was found without doubling the cell, which is ferrimagnetic, with a net moment of 20.00 μB per formula unit (μ₀M = 0.678 T). That doubt is from r²SCAN's search. Spins are parallel out to 3.03 Å, and opposed in all of the Fe1–Fe3 pairs at 3.45 Å and in all of the Fe3–Fe5 pairs at 3.48 Å. The moments within atomic spheres, whose radii are about 0.4 of each atom's shortest bond and so grow with it, are Fe1 4.07, Fe2 3.86, Fe3 −3.89, Fe4 −4.05, Fe5 4.00, O1 0.38, O2 0.08, O4 0.09, O5 0.18 μB. r²SCAN searched the magnetic orders from 87 collinear starts, and its best with opposed spins was then relaxed in r²SCAN0, as were parallel spins. In r²SCAN0 it lies 175 meV per Fe below them. In r²SCAN itself, the best order with opposed spins lies 346 meV per Fe below parallel spins.", "r²SCAN had relaxed the crystal to 10.79 Å³ per atom.", "Band gap (r²SCAN0): 4.13 eV, from the top of the valence bands at Γ in the majority spin to the bottom of the conduction bands at Γ in the other. The least direct gap within one spin is 4.53 eV, at a point near k = (0.17, 0, 0). On this structure r²SCAN's gap is 0.92 eV, and its least direct gap within one spin is 1.41 eV. Here k is in the reciprocal axes of the conventional cell."]}, "run_times": {"this_calculation": ["The learned potential PET-OMat, first guess at the structure, which DFT may not use (64 atoms): 13 s on 4 vCPUs (Intel Xeon).", "r²SCAN single point, 93 runs (64 atoms): from 17 s (50 k-points, light settings) to 3.2 min (50 k-points, spin-polarised, light settings) on 16 vCPUs, summing to 92 min.", "r²SCAN single point, 2 runs (64 atoms, 9 k-points, spin-polarised): 31 to 37 s each on 4 vCPUs (AMD EPYC).", "r²SCAN relaxation, 3 runs (64 atoms, 50 k-points, spin-polarised): from 47 s (5 steps) to 3.4 min (8 steps) on 16 vCPUs, summing to 5.3 min.", "r²SCAN0 single point, 2 runs (64 atoms, 9 k-points, spin-polarised): 45 to 68 s each on 32 vCPUs (AMD EPYC).", "PBEsol+U single point, 2 runs (64 atoms, 9 k-points, spin-polarised): 25 to 28 s each on 4 vCPUs (AMD EPYC).", "r²SCAN0 single point, 3 runs (64 atoms, 9 k-points, spin-polarised): 4.1 to 8.1 min each on 32 vCPUs (AMD EPYC), summing to 19 min.", "r²SCAN0 single point, with its SCF unconverged (64 atoms, 9 k-points, spin-polarised): 4.8 min on 32 vCPUs (AMD EPYC).", "r²SCAN0 relaxation (64 atoms, 9 k-points, spin-polarised, 5 steps): 3.6 min on 32 vCPUs (Intel Xeon).", "r²SCAN0 relaxation (64 atoms, 9 k-points, spin-polarised, 4 steps): 12 min on 32 vCPUs (AMD EPYC).", "r²SCAN single point with band energies, 2 runs (64 atoms, 98 k-points, spin-polarised): 65 s (bands at 13 k-points) and 1.9 min (bands at 45 k-points) on 16 vCPUs.", "r²SCAN0 single point with band energies (64 atoms, 9 k-points, bands at 1 k-point, spin-polarised): 90 s on 32 vCPUs (Intel Xeon).", "Together these used 50 vCPU-hours."]}}